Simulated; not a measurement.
{"formula": "FeGa2O4", "space_group": "I4_1/amd", "property": "relaxed structure and formation energy", "method": {"name": "r²SCAN+U (U = 2.5 eV on Fe)", "program": "dft", "known_error": "On oxides and halides with a U in our tests, it missed measured formation enthalpies by 0.03 eV per atom and volumes by 1% on average. Its competing phases and elements may have used any of our builds. Put on one zero, their energies agreed within 0.13 meV per atom in nine of ten, but about one magnetic run in fifty ended in another state."}, "notes": ["A learned potential took the relaxation's first steps, and DFT finished it. No distortion of lower symmetry was looked for, except any that an order of spins or orbitals brings, so the crystal may be unstable against one.", "The hull is built from a list of measured and predicted phases of these elements, in the same method. Most of those were relaxed by a learned potential and then loosely by DFT, which in a few left the potential's cell as it was.", "The energies of the metals with a U, and of O₂, F₂ and Cl₂, each have a shift that is fitted to measured formation enthalpies.", "The formation energy is relative to Fe's fitted energy, α-Ga and O₂'s fitted energy.", "In our tests on oxides, the gap in r²SCAN with a U missed measured ones by 0.5 eV on average, and was about as often too wide as too narrow.", "r²SCAN+U can choose the wrong magnetic order, or give one to a crystal that really has none.", "With a U, an order of the d orbitals can distort a crystal far more than it really does."], "caution": "Some of these results are doubtful; see the notes after them.", "structure": {"origin_choice": 2, "cell": {"a": 5.885, "c": 8.552}, "sites": [["Fe", "4a", 0, 0.75, 0.125], ["Ga", "8d", 0, 0, 0.5], ["O", "16h", 0, 0.0232, 0.2659]], "relaxed_in": "r²SCAN+U (U = 2.5 eV on Fe)", "before_relaxation": {"source": "a guess, made by putting other elements into another crystal's structure, and relaxing or resizing it with learned potentials", "space_group": "Fd-3m", "origin_choice": 2, "cell": {"a": 8.39}, "sites": [["Fe", "8a", 0.125, 0.125, 0.125], ["Ga", "16d", 0.5, 0.5, 0.5], ["O", "32e", 0.2625, 0.2625, 0.2625]]}}, "values": {"formation_energy_eV_per_atom": -1.992, "energy_above_hull_meV_per_atom": 0, "band_gap_eV": 1.32, "gap_is_direct": false, "least_direct_gap_eV": 1.59, "density_g_per_cm3": 5.82, "volume_Å3_per_atom": 10.58, "magnetic_order": "antiferromagnetic", "kind_of_order_is_decided_in_this_method": true, "net_moment_μB_per_formula_unit": 0.0, "dimensions_of_bonding": 3, "is_polar": false, "nearest_neighbours_Å": {"Ga–O": 1.99, "Fe–O": 2.01}, "neighbours": {"Fe": "4 O at 2.01 Å [FeO₄ tetrahedron]", "Ga": "6 O (4 at 1.99 and 2 at 2.01 Å) [GaO₆ octahedron, angles 83 to 97°]", "O": "3 Ga (2 at 1.99 and 1 at 2.01 Å) and 1 Fe at 2.01 Å"}, "shortest_distances_of_other_pairs_Å": {"Ga–Ga": 2.94, "Fe–Ga": 3.46, "Fe–Fe": 3.64}, "lowest_mixture_of_other_formulas": [{"formula": "Ga2O3", "space_group": "C2/m", "share_of_atoms": 0.714, "formation_energy_eV_per_atom": -2.176, "structure_is_from": "the Materials Project"}, {"formula": "Fe3O4", "space_group": "Imma", "share_of_atoms": 0.25, "formation_energy_eV_per_atom": -1.65, "structure_is_from": "the Materials Project"}, {"formula": "Fe", "share_of_atoms": 0.036}], "energy_above_that_mixture_meV_per_atom": -25}, "notes_on_the_results": {"notes": ["The crystal's relaxation began in space group Fd-3m with 14 atoms in the primitive cell, and didn't keep that symmetry.", "Through its 4 O, Fe shares corners with 12 Ga. Through its 6 O, Ga shares edges with 6 Ga, and corners with 6 Fe.", "Another structure of this formula, one from the Materials Project in space group Imma, lies 18 meV per atom above the crystal.", "The lowest calculated mixture of competing phases rests on the fitted energy of Fe, with which that metal's compounds are usually off by 0.1 eV for each of its atoms, and seldom by over 0.3. Alloys and other metal-rich compounds of Fe are left out in r²SCAN+U, and one of them might lower the mixture.", "Occupations of the d shells' natural orbitals, out of 1 for each spin, with U = 2.5 eV on Fe: Fe, majority 1.00 × 2, 0.99 × 3 and minority 0.99, 0.09 × 2, 0.06, 0.04.", "The electrons with a U may settle in several states, and this is the lowest that a search found in this cell. The orbitals with a U have less symmetry than the starting structure, and the atoms were free to follow.", "The band gap is indirect, from the zone-boundary point k = (0, 0, 1) to Γ. The least direct gap lies at Γ. Here k is in the reciprocal axes of the conventional cell."]}, "run_times": {"relaxation_and_ground_state": ["The learned potential PET-OMat, first guess at the structure, which DFT may not use (14 atoms): 14 s on 4 vCPUs (Intel Xeon).", "r²SCAN+U single point, 3 runs (14 atoms): from 8 s (75 k-points, light settings) to 24 s (4×4×4 k-mesh, spin-polarised) on 4 vCPUs (Intel Xeon), summing to 55 s.", "r²SCAN+U search for the lowest filling of the orbitals, 3 runs (14 atoms, 16 k-points, spin-polarised, light settings): 8 s to 2.3 min each on 4 vCPUs (Intel Xeon), summing to 4.0 min.", "r²SCAN+U single point, 11 runs (spin-polarised): from 8 s to 20 s (both of those: 14 atoms, 75 k-points) on 4 vCPUs (Intel Xeon), summing to 2.5 min.", "r²SCAN+U single point, 3 runs (28 atoms, 32 k-points, spin-polarised, light settings): 5 to 8 s each on 16 vCPUs, summing to 18 s.", "r²SCAN+U relaxation, 3 runs (14 atoms, spin-polarised): from 23 s (5×5×5 k-mesh, 5 steps) to 49 s (75 k-points, 4 steps) on 4 vCPUs (Intel Xeon), summing to 1.8 min.", "r²SCAN+U relaxation, 3 runs (14 atoms, spin-polarised): from 6 s (245 k-points, 2 steps) to 19 s (5×5×5 k-mesh, 4 steps) on 16 vCPUs, summing to 34 s.", "r²SCAN+U single point with band energies (14 atoms, 245 k-points, bands at 60 k-points, spin-polarised): 12 s on 16 vCPUs (Intel Xeon).", "r²SCAN+U single point with band energies, 2 runs (14 atoms, 245 k-points, spin-polarised): 31 s (bands at 12 k-points) and 31 s (bands at 11 k-points) on 4 vCPUs (Intel Xeon).", "Together these used 59 vCPU-minutes."]}}